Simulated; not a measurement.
{"series": "Ta through openings in monolayer 1T-HfSe₂", "what_changes": "the opening", "about": "These values are gathered from the members' own records, and the series may have further members that aren't given here. A pair of members is compared in the methods that have both. The methods disagree on it if two put it in opposite orders, each by more than any stated margin, and it's otherwise too close to tell if one is within that margin. Signs are counted likewise. A percentage is null where the mean size is within the margin. Agreement between methods doesn't show that they're right.", "quantities": [{"quantity": "the barrier for one neutral atom to pass through, from where it lands on the upper face (0 where it falls into the opening; a low one can hide a deep trap, as it leaves out the energy to get away), in eV", "methods_and_checks": ["Plane-wave PAW DFT in our DFT code, on a neutral, free-standing sheet. r²SCAN+rVV10 (in TaS₂ and NbS₂, rev-vdW-DF2) relaxed the minima and paths, which the learned potential PET-MAD-S 1.6 proposed, and the other functionals are single points at its structures. The barriers are unchecked, as we found no measured one for a metal's passage through a known opening. Against related measurements, mostly on supported sheets or bulk crystals, r²SCAN+rVV10 missed two of our marks. Taking a top under the free atom's energy plus 0.3 eV as passable, it gave 4 of 5 reported outcomes (3 of them inferred with DFT's help), but not the only one that was blocked, Au at bilayer silica. For K on graphene it gave a binding 46% (0.46 eV) stronger, and a height just over 7% lower, than those on graphite, against marks of 25% and 7%. It met our marks on 6 bond lengths in graphene's holes (1.2% off on average; 4 are EXAFS fits of N-doped carbon powders) and on adatoms' sites and magnetism (5 of 6 right, but not Co's site). The search can miss a lower path or minimum. A second one, with other random starts and twice the effort, moved 5 of 58 random cases' barriers by over 0.1 eV: one down by 0.4 eV (53%), and four up by 8 to 14%. Another learned potential led DFT to a barrier over 0.1 eV lower in 2 of 27 (by 4 to 5%), and to such a deeper minimum in 1 of 28 (by 7% of its binding). Cells about twice as large moved 10 barriers by 0.05 eV on average (1.5% of their mean, but 45% of the smallest), and their binding energies by up to 7%, though the cases that depend most on the k-mesh weren't among them. In 4 cases VASP, on the same structures, differed by up to 0.02 eV in the barrier (at most 8%) and up to 0.13 eV in the binding energy (29% of that one)."], "members": [{"member": "no defect", "note": "The finer k-mesh moved r²SCAN+rVV10's binding energy from 5.39 to 4.80 eV, so it probably depends on the cell's size too.", "r²SCAN+rVV10": 1.5, "HSE06+rVV10": 1.52, "rev-vdW-DF2": 1.3, "RPBE": 1.3}, {"member": "one Se vacancy in the upper face", "note": "The finer k-mesh moved r²SCAN+rVV10's barrier from 1.33 to 1.60 eV, so it probably depends on the cell's size too.", "r²SCAN+rVV10": 1.6, "HSE06+rVV10": 1.67, "rev-vdW-DF2": 1.23, "RPBE": 1.35}, {"member": "two Se vacancies, one in each face and as close as they can be", "r²SCAN+rVV10": 1.31, "HSE06+rVV10": 1.46, "rev-vdW-DF2": 1.22, "RPBE": 1.38}], "agreement": {"margin": 0.1, "all methods": {"on_each_member's_sign": {"agree": 3, "disagree": 0}, "on_each_pair's_order": {"agree": 0, "disagree": 0, "too_close_to_tell": 3}}, "HSE06+rVV10 against r²SCAN+rVV10": {"on_each_member's_sign": {"agree": 3, "disagree": 0}, "on_each_pair's_order": {"agree": 1, "disagree": 0, "too_close_to_tell": 2}, "mean_difference": 0.08, "mean_absolute_difference_as_percent_of_the_mean_size": 5.4, "mean_absolute_difference_in_changes_between_members_as_percent_of_their_mean_size": 44.8}, "rev-vdW-DF2 against r²SCAN+rVV10": {"on_each_member's_sign": {"agree": 3, "disagree": 0}, "on_each_pair's_order": {"agree": 0, "disagree": 0, "too_close_to_tell": 3}, "mean_difference": -0.22, "mean_absolute_difference_as_percent_of_the_mean_size": 15.0, "mean_absolute_difference_in_changes_between_members_as_percent_of_their_mean_size": 96.6}, "RPBE against r²SCAN+rVV10": {"on_each_member's_sign": {"agree": 3, "disagree": 0}, "on_each_pair's_order": {"agree": 0, "disagree": 0, "too_close_to_tell": 3}, "mean_difference": -0.127, "mean_absolute_difference_as_percent_of_the_mean_size": 11.8, "mean_absolute_difference_in_changes_between_members_as_percent_of_their_mean_size": 110.3}}}, {"quantity": "the atom's binding energy in the deepest minimum that was found at the opening with the sheet's atoms in their places, from the free atom (positive where it binds), in eV", "methods_and_checks": ["Plane-wave PAW DFT in our DFT code, on a neutral, free-standing sheet. r²SCAN+rVV10 (in TaS₂ and NbS₂, rev-vdW-DF2) relaxed the minima and paths, which the learned potential PET-MAD-S 1.6 proposed, and the other functionals are single points at its structures. The barriers are unchecked, as we found no measured one for a metal's passage through a known opening. Against related measurements, mostly on supported sheets or bulk crystals, r²SCAN+rVV10 missed two of our marks. Taking a top under the free atom's energy plus 0.3 eV as passable, it gave 4 of 5 reported outcomes (3 of them inferred with DFT's help), but not the only one that was blocked, Au at bilayer silica. For K on graphene it gave a binding 46% (0.46 eV) stronger, and a height just over 7% lower, than those on graphite, against marks of 25% and 7%. It met our marks on 6 bond lengths in graphene's holes (1.2% off on average; 4 are EXAFS fits of N-doped carbon powders) and on adatoms' sites and magnetism (5 of 6 right, but not Co's site). The search can miss a lower path or minimum. A second one, with other random starts and twice the effort, moved 5 of 58 random cases' barriers by over 0.1 eV: one down by 0.4 eV (53%), and four up by 8 to 14%. Another learned potential led DFT to a barrier over 0.1 eV lower in 2 of 27 (by 4 to 5%), and to such a deeper minimum in 1 of 28 (by 7% of its binding). Cells about twice as large moved 10 barriers by 0.05 eV on average (1.5% of their mean, but 45% of the smallest), and their binding energies by up to 7%, though the cases that depend most on the k-mesh weren't among them. In 4 cases VASP, on the same structures, differed by up to 0.02 eV in the barrier (at most 8%) and up to 0.13 eV in the binding energy (29% of that one)."], "members": [{"member": "no defect", "note": "The finer k-mesh moved r²SCAN+rVV10's binding energy from 5.39 to 4.80 eV, so it probably depends on the cell's size too.", "r²SCAN+rVV10": 4.8, "HSE06+rVV10": 4.77, "rev-vdW-DF2": 5.2, "RPBE": 4.39}, {"member": "one Se vacancy in the upper face", "note": "The finer k-mesh moved r²SCAN+rVV10's barrier from 1.33 to 1.60 eV, so it probably depends on the cell's size too.", "r²SCAN+rVV10": 5.49, "HSE06+rVV10": 5.57, "rev-vdW-DF2": 5.56, "RPBE": 4.8}, {"member": "two Se vacancies, one in each face and as close as they can be", "r²SCAN+rVV10": 5.79, "HSE06+rVV10": 5.87, "rev-vdW-DF2": 5.71, "RPBE": 5.0}], "agreement": {"margin": 0.1, "all methods": {"on_each_member's_sign": {"agree": 3, "disagree": 0}, "on_each_pair's_order": {"agree": 3, "disagree": 0}}, "HSE06+rVV10 against r²SCAN+rVV10": {"on_each_member's_sign": {"agree": 3, "disagree": 0}, "on_each_pair's_order": {"agree": 3, "disagree": 0}, "mean_difference": 0.0433, "mean_absolute_difference_as_percent_of_the_mean_size": 1.2, "mean_absolute_difference_in_changes_between_members_as_percent_of_their_mean_size": 11.1}, "rev-vdW-DF2 against r²SCAN+rVV10": {"on_each_member's_sign": {"agree": 3, "disagree": 0}, "on_each_pair's_order": {"agree": 3, "disagree": 0}, "mean_difference": 0.13, "mean_absolute_difference_as_percent_of_the_mean_size": 3.4, "mean_absolute_difference_in_changes_between_members_as_percent_of_their_mean_size": 48.5}, "RPBE against r²SCAN+rVV10": {"on_each_member's_sign": {"agree": 3, "disagree": 0}, "on_each_pair's_order": {"agree": 3, "disagree": 0}, "mean_difference": -0.63, "mean_absolute_difference_as_percent_of_the_mean_size": 11.8, "mean_absolute_difference_in_changes_between_members_as_percent_of_their_mean_size": 38.4}}}]}